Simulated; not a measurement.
{"formula": "Tb5O4(SeO3)2Cl3", "space_group": "C2/m", "property": "Bader charges", "method": {"name": "r²SCAN, with Bader's analysis of the density", "program": "our DFT code", "known_error": "In our tests on ten compounds of lanthanides with 4f in the core, our DFT code's charge on the lanthanide was 0.03 to 0.08 e higher than VASP's, and no other element's differed by more."}, "notes": ["Sites are numbered by element in the order of the structure's list, and are given only where an element's atoms differ by 0.05 e or more.", "A Bader charge is not an oxidation state: in a salt it's usually smaller, and in an alloy it also counts how the atoms share the space.", "Our own script averages the atoms' charges, and gives any maximum of the density on a bond between two like atoms of a non-metal or metalloid to those atoms.", "The remaining notes are on the crystal's structure and ground state.", "Tb is calculated as trivalent, with its 4f electrons held in the core, so their moment and levels are left out. Its PAW file is pslibrary's, regenerated with an added f projector that was set by agreement with VASP.", "Tb's filled 4f level can really lie above the anions' bands, and narrow the gap greatly.", "The gap in r²SCAN is usually too narrow, unless a real 4f level lies inside it."], "values": {"mean_charges_e": {"Tb": 2.22, "Se": 2.13, "Cl": -0.77, "O": -1.3}, "charges_of_unlike_sites_e": {"O1": -1.22, "O2": -1.25, "O3": -1.4}, "mean_basin_volumes_Å3": {"Tb": 14.1, "Se": 14.7, "Cl": 30.3, "O": 13.5}}, "structure": {"cell": {"a": 12.186, "b": 5.455, "c": 9.811, "beta": 90.62}, "sites": [["Tb", "2a", 0, 0, 0], ["Tb", "4i", 0.2876, 0, 0.8961], ["Tb", "4i", 0.4012, 0, 0.235], ["Se", "4i", 0.0923, 0, 0.3159], ["Cl", "2d", 0, 0.5, 0.5], ["Cl", "4i", 0.1641, 0, 0.6497], ["O", "4i", 0.2257, 0, 0.2843], ["O", "8j", 0.0563, 0.2375, 0.2048], ["O", "8j", 0.1441, 0.2543, 0.9408]], "relaxed_in": "r²SCAN", "starting_structure": "a calculated one from the Materials Project"}, "ground_state": {"method": "r²SCAN", "program": "our DFT code", "energy_above_hull_meV_per_atom": 1, "magnetic_order_without_4f_moments": "none"}, "run_times": {"this_property": ["Our DFT code, r²SCAN single point with Bader charges (20 atoms, 108 k-points): 13 s on 16 vCPUs (AMD EPYC)."]}}